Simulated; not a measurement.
{"formula": "ZnGa2SeS3", "space_group": "P1", "property": "elastic stiffness", "method": {"name": "r²SCAN, from the stresses under strains of about 1% with the atoms relaxed, at 0 K", "program": "dft", "known_error": "In our tests of r²SCAN on semiconductors and insulators without moments, the bulk modulus was typically 6% from the measured one (167 crystals), and the shear modulus 4%, mostly too high (57)."}, "notes": ["The constants are the independent ones, in Voigt's notation, with x along a and y in the plane of a and b.", "The first three moduli are a polycrystal's, as Hill's means of Reuss's and Voigt's bounds, and they give the sound speeds and the Debye temperature. The hydrostatic bulk modulus is a single crystal's, in the limit of zero pressure. The minimum conductivity is Cahill's estimate of what vibrations alone would carry in the same solid fully disordered, at high temperature, and isn't the crystal's.", "An elastically stable crystal can still have unstable vibrations.", "The remaining notes are on the crystal's structure and ground state.", "The gap in r²SCAN is typically 20 to 30% too narrow, by our tests."], "values": {"bulk_modulus_GPa": 49.6, "shear_modulus_GPa": 30.7, "young_modulus_GPa": 76.3, "poisson_ratio": 0.24, "elastically_stable": true, "elastic_constants_GPa": {"C11": 72.9, "C12": 34.8, "C13": 38.8, "C22": 72.5, "C23": 38.6, "C33": 78.8, "C44": 43.3, "C55": 43.2, "C66": 42.4, "C14": 0.6, "C15": -3.0, "C16": 2.7, "C24": -3.7, "C25": -0.2, "C26": 1.6, "C34": -3.5, "C35": -3.1, "C36": 0.1, "C45": -0.6, "C46": 0.0, "C56": 0.7}, "density_g_per_cm3": 4.14, "hydrostatic_bulk_modulus_GPa": 49.4, "bulk_modulus_bounds_GPa": [49.4, 49.8], "shear_modulus_bounds_GPa": [28.1, 33.2], "universal_anisotropy_index": 0.93, "bulk_over_shear_modulus": 1.62, "young_moduli_along_x_y_z_GPa": [48.8, 48.7, 50.7], "linear_compressibilities_along_x_y_z_per_TPa": [7.28, 7.41, 5.56], "longitudinal_sound_speed_km_per_s": 4.67, "transverse_sound_speed_km_per_s": 2.72, "mean_sound_speed_km_per_s": 3.02, "debye_temperature_K": 322, "minimum_lattice_thermal_conductivity_W_per_m_K": 0.72}, "structure": {"cell": {"a": 5.367, "b": 5.395, "c": 6.439, "alpha": 113.85, "beta": 113.92, "gamma": 90.7}, "sites": [["Zn", "1a", 0, 0, 0], ["Ga", "1a", 0.5099, 0.4934, 0.0032], ["Ga", "1a", 0.7643, 0.2554, 0.5097], ["Se", "1a", 0.3805, 0.8648, 0.2775], ["S", "1a", 0.1361, 0.1239, 0.7465], ["S", "1a", 0.6237, 0.6164, 0.7463], ["S", "1a", 0.8846, 0.3821, 0.2589]], "relaxed_in": "r²SCAN", "starting_structure": "a calculated one from the Open Quantum Materials Database"}, "ground_state": {"method": "r²SCAN", "program": "dft", "energy_above_hull_meV_per_atom": 4, "magnetic_order": "none"}, "run_times": {"this_property": ["r²SCAN relaxation in a fixed cell for the elastic constants, 12 runs (7 atoms, 150 k-points): from 15 s (4 steps) to 25 s (5 steps) on 16 vCPUs (AMD EPYC), summing to 3.7 min."]}}